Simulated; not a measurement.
{"formula": "HgCd2Te3", "space_group": "Cmc2_1", "property": "point defect", "of": {"defect": "Hg on Cd's site"}, "method": {"name": "DD-RSH-CAM supercell at one k-point, with the atoms held where r²SCAN+rVV10 left them after a search in PBEsol, and corrected for its size", "program": "VASP 6.6.1, with our DFT code for the band gap and the permittivities, and pydefect 0.10.1 for the correction"}, "notes": ["Charges from +2 to −2 were calculated, in a supercell of 48 atoms whose images lie 11.0 Å apart. There, at one mean-value k-point, away from Γ, VASP relaxed 16 defect structures with PBEsol, and then, with r²SCAN+rVV10, the best at each charge that the defect held. A relaxation stops, often at its first step in the second functional, once it is predicted to gain under 4 meV more in the first or 8 meV in the second, and that gain is counted. One that runs out of steps may have up to 50 meV left. The size correction (after Kumagai and Oba) uses a static permittivity of 12.5 to 13.5 by axis.", "An electron that might trap itself beside it wasn't sought. Only the nearest neighbours are listed, so longer bonds may be left out.", "The remaining notes are on the crystal's structure and ground state.", "The ground state's two gaps alone don't show whether spin–orbit coupling has inverted the bands.", "Without spin–orbit coupling, a narrow gap in r²SCAN+rVV10 of a compound of Sb, Te, Hg or Tl can be too wide as well as too narrow.", "With spin–orbit coupling a gap in r²SCAN+rVV10 is usually too narrow, unless the bands are inverted, so it needn't be nearer the real one than the gap without."], "caution": "Some of these results are doubtful; see the notes after them.", "values": {"host_band_gap_eV": 1.4, "stable_charges": [0], "transition_levels": []}, "structure": {"cell": {"a": 13.802, "b": 7.971, "c": 7.563}, "sites": [["Hg", "4a", 0, 0.1668, 0], ["Cd", "8b", 0.1669, 0.3333, 0.4988], ["Te", "4a", 0, 0.167, 0.374], ["Te", "8b", 0.1669, 0.3338, 0.8723]], "relaxed_in": "r²SCAN+rVV10", "starting_structure": "a calculated one from the Open Quantum Materials Database"}, "ground_state": {"method": "r²SCAN+rVV10", "program": "our DFT code", "energy_above_hull_meV_per_atom": 8, "magnetic_order": "none"}, "notes_on_the_results": {"notes": ["VASP then ran DD-RSH-CAM on two of the defect's structures and on the perfect cell, with the atoms held. Those are the states that were stable in r²SCAN or might become so, and the hybrid hasn't tested any other charge. The valence-band top is the perfect cell's highest level, moved by r²SCAN's step from its k-point to the true top, and the gap of 1.4 eV is DD-RSH-CAM's by our DFT code. These values leave out spin–orbit coupling, which narrows the ground state's gap by 0.25 eV. DD-RSH-CAM's share of exact exchange falls from 100% at short range to 12% at long range, which is the inverse of the crystal's electronic permittivity, and is half way between at 0.4 Å.", "The defect is neutral at every Fermi level, with no level found in the gap. No positive state was found to be stable in the gap (though the crossing (+2/0) lies only 0.33 eV inside the valence band). No negative state was found to be stable in the gap.", "Counting from the valence-band top, the study from r²SCAN+rVV10's energies, in HSE06's gap of 1.1 eV, has no level in the gap.", "At a charge of 0, it has 4 Te at 2.83 Å, where Cd had 4 Te at 2.82 Å.", "Another form of this crystal is 4 meV per atom lower, so this one may be unstable to a distortion that this supercell can't hold."], "on_the_method": {"known_error": "This sort of defect wasn't checked systematically, but donors' levels deeper than 0.1 eV were 0.4 eV from measured ones on average, and anion vacancies' 0.2 eV."}}, "run_times": {"this_property": ["Our DFT code, r²SCAN DFPT permittivity and Born charges with their ground state (12 atoms, 90 k-points, further k-points of its own for the field's response): 2.2 min on 16 vCPUs (AMD EPYC).", "Our DFT code, RPA@r²SCAN dielectric matrix at one q-point with its ground state (12 atoms, 1 k-point, 1,736 empty bands, 150 eV screening cutoff): 35 s on 16 vCPUs (AMD EPYC).", "Our DFT code, DD-RSH-CAM single point (12 atoms, 36 k-points): 5.6 min on 16 vCPUs (Intel Xeon).", "Our DFT code, r²SCAN single point, 2 runs (12 atoms): 16 s (3×3×3 k-mesh) and 32 s (90 k-points) on 4 vCPUs (AMD EPYC).", "Our DFT code, r²SCAN single point with band energies (12 atoms, 60 k-points, bands at 70 k-points): 29 s on 16 vCPUs (AMD EPYC).", "Our DFT code, r²SCAN single point with band energies (12 atoms, 60 k-points, bands at 4 k-points): 26 s on 4 vCPUs (AMD EPYC).", "Our DFT code, HSE06 single point (12 atoms, 36 k-points): 2.9 min on 16 vCPUs (AMD EPYC).", "Our DFT code, r²SCAN single point with band energies (12 atoms, 60 k-points, bands at 4 k-points): 28 s on 4 vCPUs (AMD EPYC).", "Our DFT code, r²SCAN DFPT Γ-point phonons, permittivity and Born charges with their ground state (12 atoms, 90 k-points, further k-points of its own for the field's response): 3.2 min on 16 vCPUs (AMD EPYC).", "pydefect, finite-size charge corrections, 14 runs: 2 to 3 s each on 4 vCPUs, summing to 29 s.", "Its runs, timed or not, include those on the perfect crystal, and the semilocal search for the defect's structures."]}}